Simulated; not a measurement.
{"property": "adsorption energy beyond DFT", "adsorbate": "Hf(NMe2)4", "adsorbate_name": "tetrakis(dimethylamido)hafnium", "adsorbate_formula": "C8H24HfN4", "surface": "bare anatase TiO₂(101)", "series": ["Adsorption of compounds of Hf on bare anatase TiO₂(101), changing the ligands", "Adsorption of the compounds M(NMe2)4 on bare anatase TiO₂(101), changing the central atom M", "Adsorption of Hf(NMe2)4 on bare oxides, changing the oxide", "Adsorption of Hf(NMe2)4 on bare TiO₂ and SrTiO₃, changing the form and face"], "definition": "The energy of the slab with one adsorbate, less those of the relaxed clean slab and the free adsorbate, so that a negative one means binding. It has no zero-point, thermal or spin–orbit term.", "slab": "The slab was cut from the bulk crystal, with 4 corrugated layers, of which the lowest is held. Its back is bare and relaxed. Its pattern was then repeated in a wider cell. Its cell has 160 O and 80 Ti, and one adsorbate on one side, which is 0.52 per nm².", "structures": "A value beyond DFT is from single points in our DFT code on r²SCAN+rVV10's lattice and structures, and not at its own minimum. The structure with the adsorbate is the lowest found in which it stays whole, from poses that learned potentials proposed. Its Hf is bonded to 3 O of the surface; 3 of its N are each bonded to 1 Ti of the surface.", "methods": {"RPA": "Exact exchange and the RPA's correlation on PBEsol's orbitals, with PAW, cutoffs of 570 eV for the orbitals and 200 eV for the response, and our DFT code's own corrections for that cutoff and for the mesh. It takes the whole slab, without spin, in a cell 28 Å high, with the Γ point, and the free adsorbate in a box. rSE adds renormalised single excitations.", "the functionals": "Plane-wave PAW DFT in our DFT code, with a dipole correction and Gaussian smearing of 0.01 eV, extrapolated to none. r²SCAN+rVV10 relaxed the slabs at a cutoff of 570 eV with the Γ point. rev-vdW-DF2, RPBE-D3, HSE06-D3 and ωB97M-V are self-consistent single points on those structures, at 510 eV (570 for ωB97M-V). D3 is the dftd3 library's, with zero damping for RPBE and Becke–Johnson damping for HSE06. VASP 6.6.1 repeated the main single points at 600 eV, from two starts of the spins and with a free moment. In at least one of VASP's single points the second start didn't finish, so the first was taken. The free adsorbate is in a box, at Γ, relaxed from a conformer that the learned potential OrbMol chose. Our DFT code's cutoffs are the middle of a smooth edge, and its single points have its search for lower electronic states. The slab's runs have no spin, and that with the adsorbate was tested for a magnetic state."}, "known_errors": {"beyond DFT": "This sort of face and adsorbate is unchecked against measurements. Against 13 measured energies of small molecules on bare TiO₂, RPA+rSE erred by 0.23 eV (29%) on average, nearly all by binding too strongly, which missed our marks; RPA erred by 0.06 eV (8%) on average, which met our marks; r²SCAN+rVV10 erred by 0.14 eV (18%) in the same cases. rSE can overshoot in bonds to a metal with an empty d shell. In 76 adsorptions on covalent faces, mostly weak ones (with a median of 0.4 eV), correcting a cluster to CCSD(T) moved RPA+rSE by 0.03 eV (6%) on average, and the RPA alone lay 0.09 eV (17%) from the result. In tests of convergence alone, a finer mesh or a higher response cutoff moved the RPA by 0.01 eV (1%) on average.", "the functionals": "Against 25 measured energies of small molecules on bare MgO, TiO₂ and ZnO, r²SCAN+rVV10 passed our check. It missed them by 0.12 eV on average (20% of their mean), always binding too strongly, and changes between like cases by 0.08 eV (23%). The other methods' errors in the energies were 9% in rev-vdW-DF2, 17% in RPBE-D3, 24% in HSE06-D3 and 19% in ωB97M-V. None of those adsorbates had Hf, so this case counts as unchecked. In 76 adsorptions of molecules on silicon and, less often, its oxide and nitride, mostly weak ones, the mean differences from our values corrected to CCSD(T) were 8% (0.05 eV) for r²SCAN+rVV10, 10% for rev-vdW-DF2, 12% for ωB97M-V, 15% for RPBE-D3 and 17% for HSE06-D3. In 70 random cases, two searches that were at least as thorough as this one differed by over 0.05 eV in five (by up to 1.2 eV, or about 50%), and in a sixth only one of them found a minimum with the molecule whole. So a lower structure is missed in a few per cent or more. In 25 cases, 1.3 to 2 times the area moved the energy by 0.02 eV on average (1%), and 0.19 at most. In 27 cases on nine crystalline faces, a slab half as thick again moved it by 0.01 eV on average (1%) and 0.08 at most, but on rutile TiO₂(110) the thickness moved it by up to 0.3 eV (12%)."}, "doubts": ["Some of these results are doubtful; see the notes after them."], "adsorption_energy_eV": {"RPA+rSE": -4.48, "RPA": -3.31, "r²SCAN+rVV10": -3.63, "rev-vdW-DF2": -2.91, "RPBE-D3": -2.78, "HSE06-D3": -3.81, "ωB97M-V": -3.84}, "agreement": "All the methods agree on the sign.", "parts_of_RPA+rSE_eV": {"without_correlation": 0.2, "RPA_correlation": -3.51, "single_excitations": -1.17}, "structure": {"about": "In Å, from the slab's nearest atom, with z along the outward normal.", "cell_ang": [[15.273, 0.0, 0.0], [-6.36, 12.664, 0.0], [0.0, 0.0, 37.0]], "adsorbate": ["Hf -1.39 0.71 1.37", "C -4.19 2.23 1.97", "N -3.77 0.91 1.45", "C -4.71 -0.11 1.95", "H -3.68 3.04 1.44", "H -5.27 2.36 1.83", "H -3.98 2.34 3.04", "H -5.74 0.22 1.81", "H -4.56 -0.30 3.02", "H -4.59 -1.05 1.43", "C -0.48 3.61 2.11", "N 0.19 2.52 1.36", "C 1.45 2.21 2.07", "H 0.12 4.53 2.10", "H -1.45 3.83 1.66", "H -0.63 3.31 3.15", "H 1.83 1.23 1.78", "H 1.30 2.23 3.15", "H 2.24 2.95 1.85", "C -2.33 0.85 4.43", "N -1.29 0.67 3.43", "C -0.06 0.38 4.15", "H -3.31 0.93 3.98", "H -2.16 1.76 5.04", "H -2.34 0.00 5.12", "H 0.78 0.16 3.49", "H 0.24 1.22 4.80", "H -0.19 -0.49 4.81", "C -2.18 -2.47 1.98", "N -1.13 -1.63 1.40", "C 0.13 -2.03 2.04", "H -3.13 -2.32 1.47", "H -1.93 -3.53 1.88", "H -2.31 -2.24 3.04", "H 0.98 -1.45 1.66", "H 0.07 -1.93 3.12", "H 0.34 -3.09 1.82"], "nearest_atoms_of_the_slab": ["O 0.00 0.00 0.00", "O -2.24 2.02 -0.03", "Ti -0.99 -1.65 -0.69", "Ti -3.83 0.96 -0.68", "Ti 0.99 3.39 -0.51", "O -4.75 -2.88 0.00", "O 2.11 4.69 0.16", "O 0.12 -3.24 -0.64", "O -5.54 1.88 -0.61", "O -0.68 4.41 -0.66", "O 2.18 1.84 -0.66", "O -7.52 -0.38 0.02", "O -1.93 -5.45 0.02", "O -2.69 -0.65 -0.60", "O -5.53 4.67 0.04", "O -5.04 -0.44 -1.36", "O 2.90 -2.95 0.04", "O -0.12 2.16 -1.63", "O -2.26 -2.98 -1.35", "Ti -3.94 -2.02 -1.43", "O -3.06 4.54 -1.31", "Ti -6.61 3.52 -0.85", "Ti 1.84 -4.13 -0.85", "Ti -1.82 3.04 -1.53", "Ti 3.89 0.94 -0.83", "Ti -1.74 6.02 -0.84", "O 4.93 2.14 0.05", "Ti -6.77 0.52 -1.40"]}, "notes_on_the_results": {"doubts": ["It counts as whole, but has 1 Hf–N bond stretched by over 18%, and so has gone part of the way to a reaction."]}, "run_times": ["the RPA on PBEsol's orbitals, in our DFT code, 2 runs (240 to 277 atoms): 258 to 286 s each on one H200.", "the RPA on PBEsol's orbitals, for the free adsorbate, in our DFT code (37 atoms): 140 s on one H200."]}